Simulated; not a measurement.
{"formula": "RbCoF3", "space_group": "Pm-3m", "property": "the electronic and static permittivities, Born charges and optical vibrations at Γ", "method": {"name": "the dielectric response, starting from the crystal as relaxed in BLYP", "program": "our DFT code", "run_in": "BLYP", "as_run": ["Our DFT code calculated the response to a field and the vibrations at Γ by perturbation theory in BLYP, for the relaxed crystal, in its magnetic order and averaged over that order's domains."], "by_quantity": ["birefringence: BLYP, of the electrons alone, at long wavelengths; in size", "refractive index: BLYP, of the electrons alone, at long wavelengths"], "in_general": "Perturbation theory gives the electronic permittivity and, except in most magnets, the Born charges. Where it can't take the ground state's functional, another stands in. Harmonic vibrations give the ions' part. Against measurements, r²SCAN's electronic permittivity was typically 5% off (HSE06's 2%), at worst 31% high or 66% low, and the top frequency 3%. Across 120 crystals, r²SCAN's static permittivity was typically 4% off below 20, and 21% above. Our DFT code gives the electrons' response and force constants. A repeat uses VASP. Our own scripts take slopes where runs give only forces or Berry phases, impose symmetry and sum rules, find the modes, and apply Gonze and Lee's formulas.", "caveats": ["In our tests r²SCAN's ε∞ was 7% above measurement in GaAs, but 29% in Cu₂O, whose band edge has d states."]}, "notes": ["Our DFT code calculated the response to a field and the vibrations at Γ by perturbation theory in BLYP, for the relaxed crystal, in its magnetic order and averaged over that order's domains."], "caution": "Some of these results are doubtful; see the notes after them.", "structure": {"cell": {"a": 4.22}, "sites": [["Rb", "1a", 0, 0, 0], ["Co", "1b", 0.5, 0.5, 0.5], ["F", "3c", 0, 0.5, 0.5]], "relaxed_in": "BLYP", "starting_structure": "a calculated one from the Materials Cloud three-dimensional crystals database, as copied in the data set Massive Atomic Diversity"}, "values": {"electronic_permittivity": 3.04, "static_permittivity": 8.8, "refractive_index": 1.742, "birefringence": 0, "lowest_optical_vibration_at_Γ_in_cm⁻¹": 112, "highest_vibration_at_Γ_without_the_longitudinal_shift_in_cm⁻¹": 311, "highest_vibration_at_Γ_with_the_longitudinal_shift_in_cm⁻¹": 397}, "notes_on_the_results": {"notes": ["Electronic permittivity ε∞, with the ions held: 3.04. Well below the gap and above the vibrations, the mean gives a refractive index of 1.742. In BLYP, whose gaps are usually too narrow, the least direct gap is only 0.78 eV, so the index and the figures that follow from it may be too large. In our tests r²SCAN's ε∞ was 7% above measurement in GaAs, but 29% in Cu₂O, whose band edge has d states.", "Born charges in e, as means over directions: Rb +1.26, Co +2.43, F −1.23 (principal values −1.97, −0.86 and −0.86).", "Static permittivity, with the ions free and the cell held: 8.79. Of the 5.76 that the ions add to the mean, 3.37 comes from the vibration at 208 cm⁻¹ (kinetic energy 61% F and 39% Co), 1.36 from that at 112 cm⁻¹ (57% Rb, 25% Co and 18% F) and 1.03 from that at 311 cm⁻¹ (93% F). The polar vibrations' mean frequency, weighted by what each adds and taken over inverse squares, is 171 cm⁻¹.", "Optical vibrations at Γ, without the longitudinal shift, in cm⁻¹: 112* (×3), 178 (×3), 208* (×3), 311* (×3). Those marked * are infrared-active. The lowest one's kinetic energy is 57% Rb, 25% Co and 18% F, and the highest one's 93% F. With the field that a long polar wave brings, the highest frequency in any direction is 397 cm⁻¹, and that vibration's kinetic energy is 76% F and 23% Co."], "on_the_method": {"caveats": ["In BLYP, whose gaps are usually too narrow, the least direct gap is only 0.78 eV, so the index and the figures that follow from it may be too large."]}}, "run_times": {"this_calculation": ["Our DFT code, BLYP DFPT Γ-point phonons, permittivity and Born charges with their ground state (10 atoms, 320 k-points, 384-point k-mesh for the field's response in a reduced basis, spin-polarised): 5.0 min on 16 vCPUs (AMD EPYC)."]}}